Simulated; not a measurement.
{"formula": "NbSe2Cl2", "space_group": "P-1", "property": "relaxed structure and formation energy", "method": {"name": "r²SCAN+rVV10", "program": "dft", "known_error": "On layered crystals in our tests, it missed measured formation enthalpies by 0.08 eV per atom and volumes by 1.9% on average. Its competing phases and elements may have used any of our builds. Put on one zero, their energies agreed within 0.13 meV per atom in nine of ten, but about one magnetic run in fifty ended in another state."}, "notes": ["A learned potential took the relaxation's first steps, and DFT finished it. No distortion of lower symmetry was looked for, except any that an order of spins or orbitals brings, so the crystal may be unstable against one.", "The hull is built from a list of measured and predicted phases of these elements, in the same method. Most of those were relaxed by a learned potential and then loosely by DFT, which in a few left the potential's cell as it was.", "In our tests the cohesive energies of 22 transition metals missed by 0.4 eV per atom on average, and a compound carries its elements' errors in proportion.", "A label such as Se1 counts that element's sites, in the structure's order.", "The formation energy is relative to bcc Nb, trigonal Se and Cl₂ molecules.", "The gap in r²SCAN+rVV10 is typically 20 to 30% too narrow, by our tests."], "structure": {"cell": {"a": 6.346, "b": 6.54, "c": 7.294, "alpha": 66.94, "beta": 68.6, "gamma": 60.99}, "sites": [["Nb", "2i", 0.128, 0.2427, -0.0001], ["Se", "2i", 0.0837, 0.6048, 0.6672], ["Se", "2i", 0.2684, 0.4539, 0.1455], ["Cl", "2i", 0.1594, 0.9871, 0.7836], ["Cl", "2i", 0.4229, 0.8534, 0.2175]], "relaxed_in": "r²SCAN+rVV10", "before_relaxation": {"source": "a measured one from the Crystallography Open Database", "space_group": "P-1", "cell": {"a": 6.35, "b": 6.538, "c": 7.261, "alpha": 66.93, "beta": 68.65, "gamma": 60.99}, "sites": [["Nb", "2i", 0.129, 0.2399, 0.0003], ["Se", "2i", 0.0835, 0.6049, 0.6679], ["Se", "2i", 0.2673, 0.4535, 0.1458], ["Cl", "2i", 0.1603, 0.9887, 0.7836], ["Cl", "2i", 0.4253, 0.8522, 0.2157]]}}, "values": {"formation_energy_eV_per_atom": -1.166, "energy_above_hull_meV_per_atom": 0, "cohesive_energy_eV_per_atom": 4.13, "band_gap_eV": 1.17, "gap_is_direct": false, "least_direct_gap_eV": 1.23, "density_g_per_cm3": 4.49, "volume_Å3_per_atom": 23.78, "magnetic_order": "none", "dimensions_of_bonding": 2, "is_polar": false, "nearest_neighbours_Å": {"Se–Se": 2.28, "Nb–Cl": 2.6}, "neighbours": {"Nb": "4 Cl (2 at 2.60, 1 at 2.61 and 1 at 2.62 Å), 4 Se (2 at 2.62 and 2 at 2.63 Å) and 1 Nb at 2.94 Å", "Se1": "1 Se at 2.28 Å and 2 Nb at 2.63 Å", "Se2": "1 Se at 2.28 Å and 2 Nb at 2.62 Å", "Cl1": "2 Nb at 2.60 and 2.61 Å (108° apart)", "Cl2": "2 Nb at 2.60 and 2.62 Å (108° apart)"}, "lowest_mixture_of_other_formulas": [{"formula": "Nb3Se5Cl7", "space_group": "P2_1/m", "share_of_atoms": 0.789, "formation_energy_eV_per_atom": -1.24, "structure_is_from": "the Materials Project"}, {"formula": "Nb3Se10Cl3", "space_group": "P2_1/m", "share_of_atoms": 0.168, "formation_energy_eV_per_atom": -0.859, "structure_is_from": "the Materials Project"}, {"formula": "NbSe3", "space_group": "P2_1/m", "share_of_atoms": 0.042, "formation_energy_eV_per_atom": -0.801, "structure_is_from": "the Materials Project"}], "energy_above_that_mixture_meV_per_atom": -9}, "measured": ["Measured at an unlisted temperature: a = 6.350 Å, b = 6.538 Å, c = 7.261 Å, α = 66.93°, β = 68.65° and γ = 60.99° (Rijnsdorp et al., Journal of Solid State Chemistry 30, 365, 1979; COD 1522780). The relaxed volume is 0.4% larger. In the measured cell, the relaxed fractional coordinates put every atom within 0.02 Å of its measured place.", "Measured: volume 23.68 Å³/atom (diffraction)."], "notes_on_the_results": {"notes": ["Through its 4 Se and 4 Cl, Nb shares a face with 1 Nb, and edges with 2 Nb.", "The strongest bonds, judged by their lengths, form layers, and the shortest contact between those is Se–Cl at 3.48 Å.", "Another structure of this formula, one built by analogy with a form of NbSe₂Br₂, in space group C2/m, lies 1 meV per atom above the crystal, which counts as a tie, and its volume is about 2% smaller.", "No lower state came from starting with parallel or opposed spins.", "The band gap is indirect, from a point near k = (0.05, 0.42, 0.5) to a point near k = (0.07, 0.54, 0.24). The least direct gap lies at a point near k = (0.12, 0.59, 0.43). Here k is in the reciprocal axes of the conventional cell."]}, "run_times": {"relaxation_and_ground_state": ["r²SCAN+rVV10 single point, 3 runs (10 atoms): from 9 s (3×3×3 k-mesh, light settings) to 22 s (3×3×3 k-mesh, spin-polarised, light settings) on 4 vCPUs (Intel Xeon), summing to 50 s.", "r²SCAN+rVV10 relaxation, 2 runs (10 atoms): 29 s (48 k-points, 8 steps) and 30 s (180 k-points, 2 steps) on 4 vCPUs (Intel Xeon).", "r²SCAN+rVV10 single point with band energies, 3 runs (10 atoms, 48 k-points): from 4 s (bands at 30 k-points) to 8 s (bands at 190 k-points) on 16 vCPUs (AMD EPYC), summing to 17 s.", "Together these used 12 vCPU-minutes."]}}